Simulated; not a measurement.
{"formula": "Li2SO4·H2O", "space_group": "P2_1", "property": "the gap's shift by zero-point motion and by warming, and its slope", "method": {"name": "the gap with temperature, starting from the crystal as relaxed in r²SCAN", "program": "VASP 6.6.1; our DFT code; the learned potential PET-OMAD; the learned potential PET-MAD", "settings": {"functional": "r2SCAN"}, "run_in": "r²SCAN", "by_quantity": ["band gap: r²SCAN's gap plus its shift to 300 K, by r²SCAN's harmonic phonons, and in part a learned potential's expansion of a structure that it relaxed and DFT didn't", "slope of the gap with temperature, zero-point shift of the gap: r²SCAN's harmonic phonons, and in part a learned potential's expansion of a structure that it relaxed and DFT didn't"], "in_general": "Second-order perturbation theory (Allen, Heine and Cardona, non-adiabatic) shifts the ground state's band edges by PBEsol's or r²SCAN's harmonic phonons, corrected for long polar waves. Thermal expansion comes from a learned potential, which relaxes the crystal itself, and its effect from the ground state's method. Anharmonicity, spin–orbit coupling and excitons are omitted. PBE's zero-point shifts mostly lie within 25% of measured ones (Miglio and others, 2020), and slopes are usually too gentle. A run that names no functional takes r²SCAN where the tool allows that for the crystal, and otherwise PBEsol. In our tests on 15 crystals, r²SCAN's zero-point shifts were 40% over measured ones at the median. PBEsol's shifts are ABINIT's or Quantum ESPRESSO 7.5's, with our own pseudopotentials. r²SCAN's are VASP's, from displaced supercells. Our scripts join the sums and work out α, the expansion, supercells' force constants and, outside ABINIT, the longest waves."}, "caution": "Some of these results are doubtful; see the notes after them.", "structure": {"cell": {"a": 5.457, "b": 4.82, "c": 8.134, "beta": 107.05}, "sites": [["Li", "2a", 0.0593, 0, 0.3953], ["Li", "2a", 0.1959, 0.5099, 0.0068], ["H", "2a", 0.4719, 0.8927, 0.3149], ["H", "2a", 0.4931, 0.6348, 0.5485], ["S", "2a", 0.209, 0.0122, 0.7919], ["O", "2a", 0.0645, 0.124, 0.621], ["O", "2a", 0.1028, 0.1331, 0.9244], ["O", "2a", 0.1764, 0.7065, 0.79], ["O", "2a", 0.4138, 0.9645, 0.4088], ["O", "2a", 0.4811, 0.0869, 0.8287]], "relaxed_in": "r²SCAN", "starting_structure": "a measured one from the Crystallography Open Database"}, "values": {"zero-point_shift_of_the_gap_with_r²SCAN's_phonons_in_meV": -1219, "shift_of_the_gap_at_300_K_from_the_static_crystal's_with_r²SCAN's_phonons_in_meV": -1536, "change_of_the_gap_with_temperature_near_300_K_with_r²SCAN's_phonons_in_meV/K": -1.667, "change_of_the_gap_with_temperature_near_300_K_at_a_fixed_lattice_with_r²SCAN's_phonons_in_meV/K": -1.392, "zero-point_shift_of_the_gap_at_a_fixed_lattice_with_r²SCAN's_phonons_in_meV": -1130, "shift_of_the_gap_at_300_K_at_a_fixed_lattice_with_r²SCAN's_phonons_in_meV": -1402, "band_gap_at_300_K_with_r²SCAN's_phonons_in_eV": 4.95, "Fröhlich_coupling_α_of_the_more_strongly_coupled_carrier_with_r²SCAN's_phonons": 15.3}, "notes_on_the_results": {"notes": ["The gap with temperature, by the non-adiabatic theory of Allen, Heine and Cardona in VASP, with r²SCAN's electrons and harmonic phonons in the ground state's own cell. Relaxed again in this calculation, the atoms move by up to 0.04 Å. Between the ground state's band edges this calculation has a gap of 6.49 eV.", "At a fixed lattice, zero-point motion moves the valence edge (at Γ) by +759 meV and the conduction edge (at Γ) by −372, and so the gap by −1130. At 300 K these are +940, −462 and −1402 meV.", "For comparison, the long-range field of polar phonons alone would bind a hole by 1051 meV (α = 15, with ⟨√m⟩² = 15 electron masses), and an electron by 210 meV (α = 3, with ⟨√m⟩² = 0.62 electron masses). That is Fröhlich's αħω, with ε∞ = 2.2, ε₀ = 5.1 and a mean polar phonon of 70 meV. The Born charges and ε∞ are by perturbation theory in our DFT code, with r²SCAN.", "The phonons' mean energy is 91 meV. The atoms' root mean square displacements along one axis at 0 and 300 K are, in pm: H 15.3 and 21.7; Li 8.3 and 12.5; O 6.9 and 13.2; S 4.5 and 9.6.", "The thermal expansion is by the quasi-harmonic approximation to first order, in the learned potential PET-OMAD, on a structure that the potential relaxed and DFT didn't. Put on the ground state's own cell, it changes the volume by +1.96% at 0 K and +3.04% at 300 K, by which temperature it has changed a by +0.56%, b by +1.40% and c by +0.82%. In r²SCAN that moves the gap by −89 and −134 meV, with a slope of −0.276 meV/K near 300 K. A second learned potential, PET-MAD, gives its own expansion, likewise of a structure that it relaxed, by which the gap in r²SCAN moves by −88 and −134 meV, with a slope of −0.275 meV/K. Such potentials' expansions are typically 10 to 20% off measurement, and they often err on which axis expands more.", "In all, the gap lies −1219 meV from the static crystal's at 0 K, and −1536 meV at 300 K. Near 300 K it changes by −1.667 meV/K: −1.392 by vibrations and −0.276 by expansion. With r²SCAN's static gap of 6.48 eV, that leaves 4.95 eV at 300 K.", "The phonons were calculated in one supercell, of 160 atoms and with one wave vector for its electrons, and interpolated to a mesh of 14×16×10, with a correction for longer polar waves. Halving that mesh moves the shifts at 0 and 300 K by 19 and 3 meV, and the slope by 0.06 meV/K. A hole couples so strongly that it may well trap itself, which this theory leaves out. The sum's broadening, of 20 meV, makes the polar phonons' part of the slope a tenth or two too steep. The interpolation has the atoms' dipoles but not their quadrupoles, which overstates the piezoelectric coupling to sound, and can steepen the gap's fall by a few hundredths of a meV/K. H moves so far that anharmonicity, which is left out, probably matters at 300 K."], "on_the_method": {"caveats": ["A hole couples so strongly that it may well trap itself, which this theory leaves out.", "The interpolation has the atoms' dipoles but not their quadrupoles, which overstates the piezoelectric coupling to sound, and can steepen the gap's fall by a few hundredths of a meV/K. H moves so far that anharmonicity, which is left out, probably matters at 300 K.", "A second learned potential, PET-MAD, gives its own expansion, likewise of a structure that it relaxed, by which the gap in r²SCAN moves by −88 and −134 meV, with a slope of −0.275 meV/K. Such potentials' expansions are typically 10 to 20% off measurement, and they often err on which axis expands more."]}}, "run_times": {"this_calculation": ["Our DFT code, r²SCAN single point (20 atoms, 48 k-points): 7 s on 4 vCPUs (AMD EPYC).", "Our DFT code, r²SCAN single point, 7 runs (20 atoms, 192 k-points): 4 to 5 s each on 16 vCPUs (AMD EPYC), summing to 33 s.", "Our DFT code, r²SCAN DFPT permittivity and Born charges with their ground state (20 atoms, 48 k-points): 28 s on 16 vCPUs (AMD EPYC).", "The learned potential PET-OMAD, relaxation, and quasi-harmonic phonons in supercells (20-atom unit cell): 2.0 min on 16 vCPUs (AMD EPYC).", "Our DFT code, r²SCAN single point with band energies, 7 runs (20 atoms, 48 k-points, bands at 68 k-points): 5 to 7 s each on 16 vCPUs (AMD EPYC), summing to 40 s.", "The learned potential PET-MAD, relaxation, and quasi-harmonic phonons in supercells (20-atom unit cell): 2.8 min on 16 vCPUs (AMD EPYC)."]}}